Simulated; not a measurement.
{"formula": "Ca2ZrTiSi2O10", "space_group": "P-1", "property": "electric field gradients and quadrupole couplings", "method": {"name": "r²SCAN", "program": "dft", "known_error": "In our tests on 74 crystals, 83 quadrupole couplings of various elements lay typically 10% from the measured ones, and within 25% four times in five, though small ones can be far off."}, "notes": ["The gradients are for atoms at rest. Vzz is the tensor's principal value of largest size. A coupling is the size of eQVzz/h, for the isotope's tabulated quadrupole moment Q (Stone, IAEA, INDC(NDS)-0833, 2021). A site's number counts its element's sites in the structure's order.", "The remaining notes are on the crystal's structure and ground state.", "In a wide-gap oxide of Ti, V, Nb, Ta, Mo or W, the gap in r²SCAN is typically 0 to 15% below the measured edge of absorption, by our tests."], "caution": "Some of these results are doubtful; see the notes after them.", "values": {"sites": {"Ca": {"Vzz_1e21_V_per_m2": 5.05, "asymmetry": 0.67, "isotope": "43Ca", "quadrupole_coupling_size_MHz": 4.98, "highest_NQR_line_MHz": 1.02}, "Zr": {"Vzz_1e21_V_per_m2": -9.58, "asymmetry": 0.29, "isotope": "91Zr", "quadrupole_coupling_size_MHz": 40.8, "highest_NQR_line_MHz": 12.0}, "Ti": {"Vzz_1e21_V_per_m2": -11.7, "asymmetry": 0.13, "Vzz_axis": "towards a neighbouring O", "isotope": "49Ti", "quadrupole_coupling_size_MHz": 70.1, "highest_NQR_line_MHz": 15.0}, "Si": {"Vzz_1e21_V_per_m2": -1.31, "asymmetry": 0.87}, "O1": {"Vzz_1e21_V_per_m2": 0.62, "asymmetry": 0.1, "isotope": "17O", "quadrupole_coupling_size_MHz": 0.384, "highest_NQR_line_MHz": 0.115}, "O2": {"Vzz_1e21_V_per_m2": 4.97, "asymmetry": 0.37, "isotope": "17O", "quadrupole_coupling_size_MHz": 3.08, "highest_NQR_line_MHz": 0.901}, "O3": {"Vzz_1e21_V_per_m2": 4.73, "asymmetry": 0.35, "isotope": "17O", "quadrupole_coupling_size_MHz": 2.93, "highest_NQR_line_MHz": 0.858}, "O4": {"Vzz_1e21_V_per_m2": 4.95, "asymmetry": 0.38, "isotope": "17O", "quadrupole_coupling_size_MHz": 3.06, "highest_NQR_line_MHz": 0.895}, "O5": {"Vzz_1e21_V_per_m2": 4.71, "asymmetry": 0.16, "isotope": "17O", "quadrupole_coupling_size_MHz": 2.91, "highest_NQR_line_MHz": 0.869}}}, "structure": {"cell": {"a": 5.415, "b": 5.583, "c": 7.252, "alpha": 104.26, "beta": 102.65, "gamma": 106.41}, "sites": [["Ca", "2i", 0.3373, 0.6684, 0.7041], ["Zr", "1a", 0, 0, 0], ["Ti", "1b", 0, 0, 0.5], ["Si", "2i", 0.323, 0.6858, 0.2556], ["O", "2i", 0.0876, 0.9294, 0.7379], ["O", "2i", 0.0943, 0.6815, 0.3733], ["O", "2i", 0.2724, 0.3915, 0.1113], ["O", "2i", 0.323, 0.8888, 0.1289], ["O", "2i", 0.3894, 0.2396, 0.5691]], "relaxed_in": "r²SCAN", "starting_structure": "a calculated one from the Materials Project"}, "ground_state": {"method": "r²SCAN", "program": "dft", "energy_above_hull_meV_per_atom": 10, "magnetic_order": "none"}, "notes_on_the_results": {"notes": ["Where the asymmetry is near 1, Vzz's sign and axis say little."]}, "run_times": {"this_property": ["r²SCAN single point with electric field gradients (16 atoms, 245 k-points): 12 s on 16 vCPUs (AMD EPYC)."]}}